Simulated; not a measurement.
{"formula": "Zr2RuPdSb2", "space_group": "I-42d", "property": "Mössbauer parameters", "of": {"nucleus": "121Sb"}, "method": {"name": "r²SCAN", "program": "dft", "known_error": "In our tests its isomer shifts missed 16 measured ones by 0.5 mm/s on average, and its quadrupole couplings missed 83 measured ones of various elements, three of them Sb's, by 10% in the median."}, "notes": ["The parameters are for atoms at rest. Velocities are for the γ ray of 37.13 keV. The coupling is eQVzz, for the ground level's tabulated quadrupole moment Q of −543 mb (Stone, IAEA, INDC(NDS)-0833, 2021).", "The isomer shift is against InSb, from the density at the nucleus by a straight line that is fitted to the measured shifts of 16 sites. In our tests that line put InSb itself at +0.47 mm/s, and not at zero. How well it ranks similar crystals hasn't been tested.", "Spin–orbit coupling is left out, which can move the gradients at and beside Sb. In our tests it moved some heavy elements' by next to nothing, and Bi's in Bi₂Se₃ by over half."], "caution": "The crystal's structure or ground state is in some doubt; see the notes after the results.", "structure": {"cell": {"a": 6.336, "c": 12.638}, "sites": [["Zr", "8d", 0.2443, 0.25, 0.125], ["Ru", "4a", 0, 0, 0], ["Pd", "4b", 0, 0, 0.5], ["Sb", "8d", 0.7559, 0.25, 0.125]], "relaxed_in": "r²SCAN", "starting_structure": "a calculated one from the Open Quantum Materials Database"}, "values": {"sites": {"Sb": {"isomer_shift_mm_per_s": 2.4, "quadrupole_coupling_mm_per_s": 2.39, "Vzz_1e21_V_per_m2": -5.46, "asymmetry": 0.8, "Vzz_axis": "at 35° to its shortest bond (to Ru)"}}}, "ground_state": {"method": "r²SCAN", "program": "dft", "energy_above_hull_meV_per_atom": 0, "magnetic_order": "none"}, "notes_on_the_results": {"notes": ["By Löwdin's projections, Sb's valence shell holds 1.51 s and 3.71 p electrons, of which the p orbital along the axis of Vzz holds 1.24 electrons, and the two across it 1.23 each on average. These counts move charge from anions to cations, so they compare only between sites with like neighbours, and to about 0.03 electron. In our tests an imbalance of under 0.2 electron followed the gradient poorly. In a few test crystals an s electron was worth about −19 mm/s of shift, and a p electron +1.", "The remaining notes are on the crystal's structure and ground state.", "Without spin–orbit coupling, a narrow gap in r²SCAN of a compound of Sb, Te, Hg or Tl can be too wide as well as too narrow."]}, "run_times": {"this_property": ["r²SCAN single point with electric field gradients (12 atoms, 147 k-points): 17 s on 4 vCPUs (AMD EPYC).", "r²SCAN single point (12 atoms, 147 k-points): 28 s on 4 vCPUs (AMD EPYC).", "Together these used 3.0 vCPU-minutes."]}}